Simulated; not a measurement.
{"formula": "Sr3LaNi2O8", "space_group": "Amm2", "property": "magnetic ground state among collinear orders", "method": {"name": "r²SCAN+U (U = 2.4 eV on Ni)", "program": "dft", "known_error": "On oxides and halides with a U in our tests, it told rightly whether a magnet has a net moment or is an antiferromagnet in 158 of 184, missed measured ordered moments by 0.3 μB on average, and gave an order to 10 of 11 that really have none. Its competing phases and elements may have used one too. Put on one zero, their energies agreed within 0.13 meV per atom in nine of ten, but about one magnetic run in fifty ended in another state."}, "notes": ["The moments are spins alone, and a site's is that within a sphere whose radius is about 0.4 of its atom's shortest bond.", "A label such as Ni1 counts that element's sites, in the structure's order.", "The polarisation is averaged over about 0.1 eV."], "caution": "Some of these results are doubtful; see the notes after them.", "structure": {"cell": {"a": 5.41, "b": 5.415, "c": 12.275}, "sites": [["Sr", "2a", 0, 0, 0], ["Sr", "2a", 0, 0, 0.2802], ["Sr", "2b", 0.5, 0, 0.4964], ["La", "2b", 0.5, 0, 0.7773], ["Ni", "2a", 0, 0, 0.6367], ["Ni", "2b", 0.5, 0, 0.1359], ["O", "2a", 0, 0, 0.4815], ["O", "2a", 0, 0, 0.797], ["O", "2b", 0.5, 0, 0.2946], ["O", "2b", 0.5, 0, 0.9748], ["O", "8f", 0.2544, 0.2455, 0.6414]], "relaxed_in": "r²SCAN+U (U = 2.4 eV on Ni)", "starting_structure": "a calculated one from the Materials Project"}, "values": {"magnetic_order": "ferromagnetic", "kind_of_order_is_decided_in_this_method": false, "net_moment_μB_per_formula_unit": 1.0, "magnetisation_T": 0.065, "site_moments_μB": {"Ni1": 0.87, "Ni2": 0.94, "O1": -0.11, "O2": -0.08, "O3": -0.11, "O4": -0.08, "O5": -0.12}, "spin_polarisation_at_fermi_level_percent": 100, "whole_band_gap_of_the_insulating_spin_eV": 1.8, "list_of_orders": [{"order": "parallel spins", "energy_meV_per_magnetic_atom": 0}, {"order": "spins opposed in none of the Ni1–Ni2 pairs at 3.83 Å, none of the Ni2–Ni2 pairs at 5.41 Å and all of the Ni1–Ni2 pairs at 6.70 Å", "energy_meV_per_magnetic_atom": 2.0}, {"order": "spins opposed in 1/4 of the Ni1–Ni2 pairs at 3.83 Å, half of the Ni2–Ni2 pairs at 5.41 Å and 1/4 of the Ni1–Ni2 pairs at 6.70 Å", "energy_meV_per_magnetic_atom": 85}, {"order": "spins opposed in all of the Ni1–Ni2 pairs at 3.83 Å, none of the Ni2–Ni2 pairs at 5.41 Å and none of the Ni1–Ni2 pairs at 6.70 Å (0.4 μB on Ni)", "energy_meV_per_magnetic_atom": 219}]}, "ground_state": {"method": "r²SCAN+U", "program": "dft", "energy_above_hull_meV_per_atom": 0}, "notes_on_the_results": {"notes": ["By their coarse meshes of k-points, the list's energies can be several meV off.", "The magnetic order is undecided, since the lowest states are too close to rank with confidence. One of them has opposed spins and no net moment, and the values are for another. The pairs that O bridges at over 140° are Ni–O–Ni at 3.83 Å (176°).", "This is the lowest state found from 11 collinear starts. The list's distances and energies, per Ni, are from rougher runs with fewer k-points, on the structure relaxed from parallel spins. With the full k-points, and relaxed only where that promised a gain, the best other state lies 1.6 meV per Ni higher. The list leaves out further states, from +97 up.", "The electrons with a U may settle in several states, and this is the lowest that a search found in this cell.", "It is a half-metal, with its gap in the minority spin.", "The crystal comes out as a metal with its U, which suits insulators: a U favours moments, and an order of charges or orbitals that would open a gap can be missed."]}}